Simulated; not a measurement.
{"property": "adsorption energy", "adsorbate": "Ru(chd)(CO)3", "adsorbate_name": "tricarbonyl(1,3-cyclohexadiene)ruthenium", "adsorbate_formula": "C9H8O3Ru", "surface": "bare Cu(111)", "series": ["Adsorption of compounds of Ru on bare Cu(111), changing the ligands", "Adsorption of Ru(chd)(CO)3 on the close-packed faces of bare metals, changing the metal", "Adsorption of Ru(chd)(CO)3 on the metals, nitrides and oxides that meet in selective deposition, changing the surface"], "definition": "The energy of the slab with one adsorbate, less those of the relaxed clean slab and the free adsorbate, so that a negative one means binding. It has no zero-point, thermal or spin–orbit term.", "method": "Plane-wave PAW DFT, with a dipole correction and Gaussian smearing of 0.2 eV, extrapolated to none. r²SCAN+rVV10 relaxed the slabs at a cutoff of 570 eV with a shifted 2×2 mesh, and their energies are single points with a shifted 4×4 mesh. rev-vdW-DF2 and vdW-DF2 each relaxed the lowest structure and its references again, with no search of its own (so a looser form may be lower in it) and with the slab scaled to its own lattice, at 510 eV (570 for vdW-DF2). The free adsorbate is in a box, at Γ with 0.01 eV of smearing, relaxed from a conformer that the learned potential OrbMol chose. The DFT code's cutoffs are the middle of a smooth edge, and its single points have its search for lower electronic states. The slab's runs have no spin, and that with the adsorbate was tested for a magnetic state.", "slab": "The slab was cut from the bulk crystal, with 4 atomic layers. The lowest 2 are held at the bulk's places. Its cell has 64 Cu, and one adsorbate on one side, which is 1.14 per nm².", "search": "The learned potential PET-MAD with D3 and another learned potential proposed poses from 240 starts and 48 further moves. DFT took a few steps in 17 trials, and went on to relax 5. The search was for the whole molecule, and didn't look for its reactions, whose products may lie much lower. A further search with PET-MAD, from 80 more starts, let the molecule's ligands slip on its metal, and DFT's trials include its best whole poses. Starts were put in contact, so a barrier may lie between the gas and a structure here.", "known_errors": "Against 16 measured energies of NH₃ and small organic molecules on Cu, Ag, Au and Pt, r²SCAN+rVV10 failed our check. It missed them by 0.22 eV on average (31% of their mean), always binding too strongly, and changes between like cases by 0.22 eV (42%). The other methods' errors in the energies were 11% in rev-vdW-DF2, 34% in vdW-DF2 and 55% in RPBE (4 cases). None of those adsorbates had Ru. Against the RPA on its own structures, on Cu, Ru, Mo and TiN, r²SCAN+rVV10 bound molecules more strongly by 0.42 eV on average (44%, in 38 cases), and atoms and radicals by 0.45 eV (12%, in 17). rev-vdW-DF2 did so by 21% and 13%. In 70 random cases, two searches that were at least as thorough as this one differed by over 0.05 eV in five (by up to 1.2 eV, or about 50%), and in a sixth only one of them found a minimum with the molecule whole. So a lower structure is missed in a few per cent or more. In 25 cases, 1.3 to 2 times the area moved the energy by 0.02 eV on average (1%), and 0.19 at most. On ten metallic faces two more held layers moved CO's and O's energies by 0.06 eV on average (2%), and by 0.13 at most.", "notes": ["A ligand has slipped or loosened, so that 5 of the molecule's 7 Ru–C bonds are still near a normal length."], "doubts": ["Some of these results are doubtful; see the notes after them."], "adsorption_energy_eV": {"r²SCAN+rVV10": -1.49, "rev-vdW-DF2": -1.04, "vdW-DF2": null}, "why_null": {"vdW-DF2": "It didn't keep this form in that functional. It is split into C3O3Ru (bonded to the surface's Cu) and C6H8 (with no bond to the surface). Within the adsorbate 4 Ru–C bonds opened."}, "agreement": "The 2 functionals agree on the sign. They span 0.45 eV, or 30% of r²SCAN+rVV10's value.", "lower_product_from_another_start": {"about": "So in r²SCAN+rVV10 the whole adsorbate is at best metastable. The barrier to this wasn't calculated and may be high, and other products may lie lower.", "binding": "It is split into C8H8O2Ru (bonded to the surface's Cu) and CO (bonded to the surface's Cu). Within the adsorbate 1 Ru–C bond opened.", "energy_from_the_same_zero_eV": {"r²SCAN+rVV10": -1.91, "rev-vdW-DF2": -1.37, "vdW-DF2": -0.27}}, "in_r²SCAN+rVV10": {"geometry": {"about": "A bond here is a distance within 0.4 Å of the sum of two covalent radii, or 0.3 Å with H.", "binding": "Its Ru is bonded to 2 Cu of the surface; 4 of its C are each bonded to 1 Cu of the surface. Within the adsorbate 2 Ru–C bonds opened.", "bonds_to_the_surface": {"adsorbate Ru (which had bonds to 7 C) to surface Cu": {"ang": [2.55, 2.57], "bond_index_ICOBI": [0.18, 0.21]}, "adsorbate C (which had bonds to 1 O and 1 Ru) to surface Cu": {"ang": [2.11, 2.12], "bond_index_ICOBI": [0.25, 0.24]}, "adsorbate C (which had bonds to 2 C, 1 H and 1 Ru) to surface Cu": {"ang": [2.4, 2.48], "bond_index_ICOBI": [0.1, 0.11]}}, "height_of_its_lowest_Ru_over_the_outermost_Cu_ang": 2.1, "its_most_changed_bonds_free_and_adsorbed_ang": {"Ru–C": [[2.223, 4.075], [2.195, 3.543], [2.194, 2.499], [2.224, 2.304]], "C–C": [[1.434, 1.368], [1.415, 1.451], [1.433, 1.404], [1.514, 1.499]], "C–O": [[1.146, 1.166], [1.146, 1.165], [1.146, 1.151]]}, "largest_move_in_the_slab_but_for_H_ang": {"Cu": 0.19}, "shortest_distance_to_its_periodic_images_ang": 2.88}, "parts_of_the_energy_eV": {"straining_the_slab": 0.28, "straining_the_adsorbate": 2.86, "between_its_periodic_images_without_the_slab": -0.07, "joining_the_two_in_those_shapes": -4.56}, "rVV10's_term_within_the_whole_eV": -0.99, "bader_charges_e": {"net_on_the_adsorbate's_atoms": -0.39, "at_its_closest_bonds_before_and_after": {"adsorbate Ru (which had bonds to 7 C)": [0.85, 0.56], "adsorbate C (which had bonds to 1 O and 1 Ru)": [0.99, 0.84], "adsorbate C (which had bonds to 2 C, 1 H and 1 Ru)": [-0.11, -0.09], "surface Cu": [-0.03, -0.07]}}, "dipole_of_the_free_adsorbate_debye": 3.11, "work_function_clean_and_covered_eV": [4.93, 4.23], "d_band_centre_of_the_clean_site_from_the_fermi_level_eV": {"Cu": -2.61}, "other_relaxed_structures": [{"binding": "2 of its C are each bonded to 1 Cu of the surface.", "closest_bonds": ["adsorbate C (which had bonds to 1 O and 1 Ru) to surface Cu, 1.94 Å", "adsorbate C (which had bonds to 1 O and 1 Ru) to surface Cu, 2.01 Å"], "energy_from_the_same_zero_eV": -1.17}, {"binding": "Its H is near enough to the surface's Cu for a long or partial bond.", "closest_bonds": ["adsorbate H (which had bonds to 1 C) to surface Cu, 2.21 Å"], "energy_from_the_same_zero_eV": -0.78}], "structure": {"about": "In Å, from the slab's nearest atom, with z along the outward normal.", "cell_ang": [[10.07, 0.0, 0.0], [-5.035, 8.721, 0.0], [0.0, 0.0, 27.0]], "adsorbate": ["Ru 1.79 -0.91 1.95", "C 4.06 0.30 4.05", "C 4.96 0.81 2.92", "C 4.48 2.12 2.39", "C 3.13 2.35 2.34", "C 2.17 1.38 2.85", "C 2.59 0.35 3.70", "H 4.18 0.95 4.93", "H 4.37 -0.70 4.36", "H 6.00 0.88 3.25", "H 4.96 0.05 2.11", "H 5.17 2.95 2.28", "H 2.75 3.34 2.13", "H 1.15 1.73 2.90", "H 1.90 0.05 4.49", "C 3.51 -1.90 2.10", "O 4.30 -2.48 2.72", "C -0.04 -0.17 2.10", "O -0.97 0.14 2.73", "C 1.11 -2.35 2.93", "O 0.66 -3.23 3.52"], "nearest_atoms_of_the_slab": ["Cu 0.00 0.00 0.00", "Cu 3.66 -2.08 -0.01", "Cu 5.02 0.04 -0.19", "Cu 3.75 2.23 0.03", "Cu 2.51 0.10 -0.28", "Cu 1.19 -2.22 -0.18", "Cu 2.45 4.41 -0.19", "Cu 6.27 2.21 -0.18", "Cu 4.97 4.39 -0.20", "Cu 1.19 2.22 -0.18", "Cu -1.33 -2.17 -0.18", "Cu -2.55 0.02 -0.17", "Cu 6.23 -2.15 -0.17", "Cu 4.97 -4.31 -0.17", "Cu 2.47 -4.35 -0.18", "Cu -1.30 2.22 -0.16"]}}, "as_the_other_functionals_relaxed_it": {"rev-vdW-DF2": {"lattice_longer_by_percent": 1.3, "binding": "Its Ru is bonded to 2 Cu of the surface; 2 of its C are each bonded to 1 Cu of the surface. Within the adsorbate 2 Ru–C bonds opened.", "bond_from_its_Ru_to_Cu_ang": 2.58}}, "orbital_levels_from_the_vacuum_eV": {"about": "An empty level within 1.2 eV of the vacuum is left out.", "r²SCAN+rVV10": {"free_adsorbate": {"highest_filled": -5.76, "lowest_empty": -1.55}}}, "notes_on_the_results": {"doubts": ["It counts as whole, but has 2 Ru–C bonds stretched by over 18%, and so has gone part of the way to a reaction."]}, "runs_below": "They are those on the slab with its adsorbate, and any that ran out of memory. The references' had like inputs, and are left out with their warnings. The first steps were stopped after six on purpose, which the DFT code can call a failure.", "run_times": ["relaxations with a learned potential, and not DFT (85 atoms): 32 s on one shared H100.", "search for poses with the learned potential PET-MAD-S 1.6.0 and D3, 2 runs (85 atoms): 1,125 to 1,371 s each on 16 vCPUs (AMD EPYC, Intel Xeon).", "r²SCAN+rVV10 first steps from several poses in the DFT code, 5 runs (85 atoms): 296 to 1,778 s each on 8 vCPUs (AMD EPYC, Intel Xeon).", "r²SCAN+rVV10 relaxation, 6 runs (85 atoms): 311 to 4,175 s each on 8 vCPUs (AMD EPYC, Intel Xeon).", "r²SCAN+rVV10 single point (85 atoms): 634 s on 32 vCPUs (AMD EPYC).", "r²SCAN+rVV10 single point, 3 runs (85 atoms): 317 to 377 s each on 16 vCPUs (AMD EPYC).", "rev-vdW-DF2 relaxation, 2 runs (85 atoms): 653 to 842 s each on 8 vCPUs (AMD EPYC, Intel Xeon).", "rev-vdW-DF2 single point, 2 runs (85 atoms): 104 to 140 s each on 16 vCPUs (AMD EPYC).", "vdW-DF2 relaxation, 2 runs (85 atoms): 885 to 994 s each on 8 vCPUs (AMD EPYC, Intel Xeon).", "vdW-DF2 single point, 2 runs (85 atoms): 181 to 184 s each on 16 vCPUs (AMD EPYC, Intel Xeon)."]}